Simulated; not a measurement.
{"formula": "NbIr3In2", "space_group": "P4/mmm", "property": "relaxed structure and formation energy", "method": {"name": "r²SCAN", "program": "our DFT code", "known_error": "On alloys and other crystals with few anions or none in our tests, it missed measured formation enthalpies by 0.05 eV per atom and volumes by 1.5% on average. Its competing phases and elements may have used any of our builds. Put on one zero, their energies agreed within 0.13 meV per atom in nine of ten, but about one magnetic run in fifty ended in another state."}, "notes": ["The values with spin–orbit coupling rest on a further run, with no atom moved. All the others leave it out. In our tests on six compounds, our DFT code and VASP differed by 0.01 eV per atom on average in the coupling's effect on the formation energy.", "The hull is built from a list of measured and predicted phases of these elements, in the same method. Most of those were relaxed by a learned potential and then loosely by DFT, which in a few left the potential's cell as it was.", "In our tests the cohesive energies of 22 transition metals missed by 0.4 eV per atom on average, and a compound carries its elements' errors in proportion.", "The states at the Fermi level are averaged over about 0.1 eV.", "A label such as Ir1 counts that element's sites, in the structure's order.", "The formation energy is relative to bcc Nb, fcc Ir and tetragonal In.", "Our list of phases has no other structure of this formula, so none was compared."], "values": {"formation_energy_eV_per_atom": -0.324, "energy_above_hull_meV_per_atom": 166, "cohesive_energy_eV_per_atom": 5.76, "band_gap_eV": 0.0, "states_at_fermi_level_per_eV_per_atom": 0.51, "unenhanced_sommerfeld_coefficient_mJ_per_K2_per_mol_of_atoms": 1.2, "density_g_per_cm3": 15.09, "volume_Å3_per_atom": 16.49, "magnetic_order": "none", "formation_energy_with_spin_orbit_eV_per_atom": -0.307, "band_gap_with_spin_orbit_eV": 0.0, "states_at_fermi_level_with_spin_orbit_per_eV_per_atom": 0.53, "dimensions_of_bonding": 3, "is_polar": false, "nearest_neighbours_Å": {"Nb–Ir": 2.77, "Ir–In": 2.79}, "neighbours": {"Nb": "8 Ir at 2.77 Å and 4 Nb at 2.99 Å [cuboctahedron]", "Ir1": "8 In at 2.79 Å and 4 Ir at 2.99 Å [cuboctahedron]", "Ir2": "4 Nb at 2.77 Å, 4 In at 2.86 Å and 4 Ir at 2.99 Å [cuboctahedron]", "In": "8 Ir (4 at 2.79 and 4 at 2.86 Å) and 4 In at 2.99 Å [cuboctahedron]"}, "shortest_distances_of_other_pairs_Å": {"Nb–In": 3.72}, "lowest_mixture_of_other_formulas": [{"formula": "IrIn3", "space_group": "Pnma", "share_of_atoms": 0.444, "formation_energy_eV_per_atom": -0.269, "structure_is_from": "the Materials Project"}, {"formula": "NbIr3", "space_group": "P6_3/mmc", "share_of_atoms": 0.444, "formation_energy_eV_per_atom": -0.687, "structure_is_by_analogy": true}, {"formula": "NbIr", "space_group": "Cmcm", "share_of_atoms": 0.111, "formation_energy_eV_per_atom": -0.59}], "energy_above_that_mixture_meV_per_atom": 166}, "structure": {"cell": {"a": 2.986, "c": 11.094}, "sites": [["Nb", "1a", 0, 0, 0], ["Ir", "1d", 0.5, 0.5, 0.5], ["Ir", "2h", 0.5, 0.5, 0.1613], ["In", "2g", 0, 0, 0.3351]], "relaxed_in": "r²SCAN", "before_relaxation": {"source": "a guess, made by putting other elements into a known structure and scaling its cell", "space_group": "P4/mmm", "cell": {"a": 3.084, "c": 10.677}, "sites": [["Nb", "1a", 0, 0, 0], ["Ir", "1d", 0.5, 0.5, 0.5], ["Ir", "2h", 0.5, 0.5, 0.1892], ["In", "2g", 0, 0, 0.3438]]}}, "notes_on_the_results": {"notes": ["DFT reaches this structure both by itself and after a learned potential has taken the relaxation's first steps. No distortion of lower symmetry was looked for, except any that an order of spins or orbitals brings, so the crystal may be unstable against one.", "The NbIr₃ in the mixture lies 9 meV per atom below a measured form, which is in space group Pm-3m (COD 1538111).", "No lower state came from starting with parallel or opposed spins."]}, "run_times": {"relaxation_and_ground_state": ["The learned potential PET-MAD, first guess at the structure, which DFT may not use (6 atoms): 12 s on 4 vCPUs (AMD EPYC).", "Our DFT code, r²SCAN single point, 13 runs: from 6 s (6 atoms, 324 k-points, light settings) to 25 s (12 atoms, 200 k-points, spin-polarised, light settings) on 4 vCPUs (AMD EPYC), summing to 2.6 min.", "Our DFT code, r²SCAN relaxation, 3 runs (6 atoms, 6 steps): from 17 s (144 k-points, spin-polarised) to 19 s (392 k-points) on 4 vCPUs (AMD EPYC), summing to 53 s.", "Our DFT code, r²SCAN relaxation (6 atoms, 864 k-points, 5 steps): 10 s on 16 vCPUs (AMD EPYC).", "Our DFT code, r²SCAN single point with band energies (6 atoms, 486 k-points, bands at 207 k-points): 15 s on 4 vCPUs (AMD EPYC).", "Our DFT code, r²SCAN single point with density of states (6 atoms, 200 k-points, 1,600-point k-mesh for the density of states): 10 s on 4 vCPUs (AMD EPYC).", "Our DFT code, r²SCAN+SOC single point with density of states (6 atoms, 200 k-points, 1,600-point k-mesh for the density of states): 14 s on 16 vCPUs (AMD EPYC).", "Together these used 23 vCPU-minutes."]}}